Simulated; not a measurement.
{"formula": "TaCoAu", "space_group": "Cmcm", "property": "magnetic ordering temperature, exchange couplings and magnons", "method": {"name": "r²SCAN linear response, with a classical Monte Carlo", "program": "The DFT code and UppASD 6.0.2"}, "notes": ["The spins are turned slightly, with all the electrons free to relax, and the energy is mapped on E = −Σ J e·e over pairs of unit vectors, so a positive J favours parallel spins.", "The model leaves out anisotropy, which can hold a collinear order against a small gain.", "The Curie–Weiss temperature is much rougher than an ordering temperature, and can have the wrong sign where couplings compete.", "A coupling's neighbours are the number of such pairs that an atom of its first site has, on average.", "The values leave out spin–orbit coupling.", "The remaining notes are on the crystal's structure and ground state.", "r²SCAN puts the magnetic metals Cr, Fe and Co too low in energy beside many of their compounds, so one that has been made can seem unstable, most of all where that element is among its competing phases.", "A non-collinear magnetic order, of which none was calculated, may be lower.", "r²SCAN can give a metal moments that are too large, or that the real one lacks, and can choose the wrong order."], "caution": "Some of these results are doubtful; see the notes after them.", "structure": {"cell": {"a": 3.038, "b": 15.619, "c": 3.856}, "sites": [["Ta", "4c", 0, 0.0963, 0.25], ["Co", "4c", 0, 0.4581, 0.25], ["Au", "4c", 0, 0.2954, 0.25]], "relaxed_in": "r²SCAN", "starting_structure": "a calculated one from the Alexandria database"}, "values": {"neel_temperature_K": null, "mean_field_temperature_K": null, "curie_weiss_temperature_K": 260, "model_keeps_the_order": false, "magnon_bandwidth_meV": null, "mean_spins_with_what_they_induce_μB": {"Co": 0.92}, "chief_couplings": [{"pair": "Co–Co", "distance_Å": 2.33, "neighbours": 1, "spins": "parallel", "J_meV": 59.4}, {"pair": "Co–Co", "distance_Å": 2.33, "neighbours": 1, "spins": "opposed", "J_meV": -14.9}, {"pair": "Co–Co", "distance_Å": 3.04, "neighbours": 2, "spins": "parallel", "J_meV": 20.7}, {"pair": "Co–Co", "distance_Å": 3.83, "neighbours": 4, "spins": "half opposed", "J_meV": -5.5}, {"pair": "Co–Co", "distance_Å": 3.86, "neighbours": 2, "spins": "opposed", "J_meV": -1.5}, {"pair": "Co–Co", "distance_Å": 4.91, "neighbours": 4, "spins": "opposed", "J_meV": -2.1}, {"pair": "Co–Co", "distance_Å": 5.93, "neighbours": 1, "spins": "opposed", "J_meV": -7.2}, {"pair": "Co–Co", "distance_Å": 5.93, "neighbours": 1, "spins": "parallel", "J_meV": -3.6}, {"pair": "Co–Co", "distance_Å": 6.08, "neighbours": 2, "spins": "parallel", "J_meV": 11.2}, {"pair": "Co–Co", "distance_Å": 9.83, "neighbours": 16, "spins": "62% opposed", "J_meV": {"from": -0.18, "to": 0.17}}]}, "ground_state": {"method": "r²SCAN", "program": "dft", "energy_above_hull_meV_per_atom": 71, "magnetic_order": "antiferromagnetic"}, "notes_on_the_results": {"notes": ["With all its spins parallel, the crystal lies 28 meV per spin above this order in r²SCAN, which is far more than in the model. So its spins don't follow the model, and none of these values can be relied on.", "In this calculation it is a metal.", "All of one atom's couplings add up to: Co +153 meV. In such a sum each counts as positive where it favours this order. The model fades them out between 12 and 24 Å, and each sum is of the faded ones, though the chief couplings are given whole. Pairs that the crystal's symmetry relates have different couplings in this order, which no Heisenberg model on a rigid lattice would give. One cause may be that the order strains the cell, so that the pairs' lengths differ from those listed by up to 0.07 Å. The couplings are therefore averaged, and then add up to: Co +82.9 meV. In the model, parallel spins lie 7.8 meV per spin above this order, with the structure held.", "Cooled in UppASD, the model ends in a spiral or canted state, 5.6 meV per spin below this order. That gain is 11.8% of the cooled state's energy. In that state the Co–Co pairs at 2.33 Å that are opposed in this order have a mean cosine of +0.38, and the Co–Co pairs at 3.83 Å that are opposed in this order have a mean cosine of +0.38. That is for the averaged couplings. With those that were calculated, a small turn lowers this order's energy.", "In a classical Monte Carlo (UppASD) the cooled state orders at 204 K, against 364 K in mean field. Since that state isn't the collinear order that was calculated, neither of its temperatures is given as a value. Couplings from small turns may not hold so far from the calculated order, so they suggest only that turning some spins would lower it. In one direction its order has next to no stiffness, since its layers or chains are hardly coupled or since couplings cancel, and a lone layer or chain of such spins never quite orders. So the Monte Carlo's figure is only an estimate: the temperature at which the order spreads across the finite sample that was simulated, or across one of its layers. Whether and where the real crystal orders would depend on its anisotropy and on quantum fluctuations, which are left out.", "The response is on a k-mesh of 640 points, with a smearing of 0.1 eV.", "A metal's distant couplings converge slowly. In our test on 142 metals of up to 16 atoms, by the force theorem, a k-mesh 1.5 times as fine, with the couplings faded out by 36 Å, changed the mean-field temperature by a median 1%. It changed those stiffnesses and magnon speeds that we would give as values by a median 3%, and one in ten by over 14%, and it reversed the order's stability against small turns in 9 of the metals.", "The remaining notes are on the crystal's structure and ground state.", "In its magnetic order, a distortion strains the crystal by up to 1.1% and shifts atoms by up to 0.05 Å, which is averaged out in the structure that is given."]}, "run_times": {"this_property": ["r²SCAN single point (12 atoms, 80 k-points, spin-polarised, light settings): 16 s on 4 vCPUs (Intel Xeon).", "r²SCAN single point with exchange couplings (12 atoms, 640 k-points, spin-polarised): 22 min on 16 vCPUs (Intel Xeon).", "UppASD, classical Heisenberg Monte Carlo temperature scan with the model's ground state (4 spins and 2,482 couplings per cell, supercells of some thousands of spins): 8.2 min on 4 vCPUs (AMD EPYC).", "Together these used 6.4 vCPU-hours."]}}